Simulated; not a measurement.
{"formula": "CaTm2S4", "space_group": "Pnma", "property": "electronic permittivity and Born charges", "method": {"name": "HSE06 perturbation theory, with the ions held, on the structure from r²SCAN", "program": "our DFT code", "known_error": "In our tests of HSE06 on 19 crystals without moments, the electronic permittivity was typically 2% from the measured one, and at worst 35% too low, but no tested crystal had 4f in the core."}, "notes": ["The indices and the reflectance, at normal incidence, hold well below the gap and above the vibrations, and the polarisability is by Clausius and Mossotti's relation. A single permittivity is a mean over directions, and the single index and the reflectance follow from the mean electronic permittivity. The principal indices are listed lowest first, and the birefringence is their spread.", "Tensors have x along a and y in the plane of a and b, and a Born tensor is that of the atom at its site's listed position, with a row for each direction of the field. An element's sites are numbered in the structure's order.", "The structure's stability wasn't tested in HSE06.", "The remaining notes are on the crystal's structure and ground state.", "Tm is calculated as trivalent, with its 4f electrons held in the core, so their moment and levels are left out. Its PAW file is pslibrary's, regenerated with an added f projector that was set by agreement with VASP.", "Tm's empty 4f level may really lie below the conduction band, and narrow the gap.", "The gap in r²SCAN is typically 20 to 30% too narrow, by our tests."], "caution": "Some of these results are doubtful; see the notes after them.", "structure": {"cell": {"a": 12.822, "b": 3.846, "c": 12.989}, "sites": [["Ca", "4c", 0.1308, 0.25, 0.0833], ["Tm", "4c", 0.3528, 0.25, 0.2977], ["Tm", "4c", 0.393, 0.25, 0.9172], ["S", "4c", 0.0308, 0.25, 0.8815], ["S", "4c", 0.242, 0.25, 0.4737], ["S", "4c", 0.2827, 0.25, 0.7384], ["S", "4c", 0.4662, 0.25, 0.118]], "relaxed_in": "r²SCAN", "starting_structure": "a calculated one from the Materials Project"}, "values": {"electronic_permittivity": 5.33, "refractive_index": 2.31, "principal_refractive_indices": [2.257, 2.316, 2.353], "birefringence": 0.097, "reflectance_below_the_gap": 0.156, "electronic_polarisability_Å3_per_formula_unit": 22.6, "electronic_permittivity_tensor": [[5.37, 0, 0], [0, 5.54, 0], [0, 0, 5.09]], "born_charges_e": [{"site": "Ca", "mean": 2.66, "tensor": [[2.67, 0, -0.11], [0, 2.54, 0], [-0.1, 0, 2.78]]}, {"site": "Tm1", "mean": 3.68, "tensor": [[3.55, 0, -0.47], [0, 4.18, 0], [-0.45, 0, 3.3]]}, {"site": "Tm2", "mean": 3.62, "tensor": [[3.85, 0, 0.54], [0, 4.06, 0], [0.52, 0, 2.96]]}, {"site": "S1", "mean": -2.52, "tensor": [[-2.58, 0, 0.48], [0, -2.99, 0], [0.3, 0, -1.98]]}, {"site": "S2", "mean": -2.45, "tensor": [[-2.59, 0, -0.03], [0, -2.77, 0], [-0.1, 0, -1.99]]}, {"site": "S3", "mean": -2.46, "tensor": [[-2.37, 0, 0.03], [0, -2.72, 0], [0.06, 0, -2.3]]}, {"site": "S4", "mean": -2.53, "tensor": [[-2.54, 0, 0.3], [0, -2.3, 0], [0.35, 0, -2.76]]}]}, "ground_state": {"method": "r²SCAN", "program": "our DFT code", "energy_above_hull_meV_per_atom": 0, "magnetic_order_without_4f_moments": "none"}, "notes_on_the_results": {"notes": ["The field's k-mesh was a little too coarse. So HSE06's response is corrected by two thirds of the change that r²SCAN shows from that mesh to a converged one, since HSE06's electronic permittivity changed by about that share in our tests. Uncorrected, the mean electronic permittivity is 5.19."]}, "run_times": {"this_property": ["Our DFT code, HSE06 single point (28 atoms, 6 k-points): 2.3 min on 16 vCPUs (AMD EPYC).", "Our DFT code, HSE06 DFPT permittivity and Born charges with their ground state (28 atoms, 6 k-points): 14 min on 32 vCPUs (AMD EPYC).", "Our DFT code, r²SCAN DFPT permittivity and Born charges with their ground state, 2 runs (28 atoms): 2.2 min (6 k-points) and 11 min (32 k-points, 192-point k-mesh for the field's response in a reduced basis) on 16 vCPUs (Intel Xeon).", "Together these used 11 vCPU-hours."]}}